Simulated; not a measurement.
{"formula": "YRhCuSi2", "space_group": "I-4m2", "property": "Bader charges", "method": {"name": "r²SCAN, with Bader's analysis of the density", "program": "our DFT code", "known_error": "In our tests on over 100 crystals, our DFT code's and VASP's mean charges of an element differed by 0.01 e in the median, and by about 0.3 e at most, in perchlorates, where our DFT code's match a calculation with all the electrons."}, "notes": ["A Bader charge is not an oxidation state: in a salt it's usually smaller, and in an alloy it also counts how the atoms share the space.", "Our own script averages the atoms' charges, and gives any maximum of the density on a bond between two like atoms of a non-metal or metalloid to those atoms.", "Electrons between the atoms, as in an electride, count as an atom's unless the density has a maximum there."], "values": {"mean_charges_e": {"Y": 1.74, "Rh": -1.21, "Cu": -0.22, "Si": -0.16}, "mean_basin_volumes_Å3": {"Y": 14.7, "Rh": 19.8, "Cu": 13.5, "Si": 16.0}}, "structure": {"cell": {"a": 4.022, "c": 9.891}, "sites": [["Y", "2a", 0, 0, 0], ["Rh", "2c", 0, 0.5, 0.25], ["Cu", "2d", 0, 0.5, 0.75], ["Si", "4e", 0, 0, 0.38]], "relaxed_in": "r²SCAN", "starting_structure": "a calculated one from the Alexandria database"}, "ground_state": {"method": "r²SCAN", "program": "our DFT code", "energy_above_hull_meV_per_atom": 60, "magnetic_order": "none"}, "run_times": {"this_property": ["Our DFT code, r²SCAN single point with Bader charges (5 atoms, 1,125 k-points): 28 s on 4 vCPUs (AMD EPYC)."]}}